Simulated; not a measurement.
{"series": "MoO2(acac)2* (acac is acetylacetonate, C5H7O2), on the clean faces of conductors", "what_changes": "the face", "about": "These values are gathered from the members' own records, and the series may have further members that aren't given here. A pair of members is compared in the methods that have both. The methods disagree on it if two put it in opposite orders, each by more than any stated margin, and it's otherwise too close to tell if one is within that margin. Signs are counted likewise. A percentage is null where the mean size is within the margin. Agreement between methods doesn't show that they're right.", "quantities": [{"quantity": "the energy of MoO2(acac)2(g) → MoO2(acac)2*, in eV", "methods_and_checks": ["Plane-wave PAW DFT. rev-vdW-DF2 made the structures and vibrations, from starts that learned potentials proposed, and r²SCAN+rVV10, optB88-vdW and RPBE are single points on those structures. optB88-vdW is close kin to rev-vdW-DF2, so their agreement shows little, and RPBE has no dispersion, so it binds large fragments too weakly. A star marks what is adsorbed. Each fragment is alone in its cell on a clean face, where a film that grows is crowded and rough. Energies are electronic, with no zero-point energy unless they say so. Against 9 binding energies of H, O and small molecules on Ru, Rh and Ir, derived from measurements, the mean absolute error was 0.33 eV (29% of the mean size) in rev-vdW-DF2, 0.49 (43%) in r²SCAN+rVV10, 0.33 (29%) in optB88-vdW and 0.29 (25%) in RPBE. In rev-vdW-DF2, all of them were too strong. RPBE's error is mostly that of NH₃ and two alkanes, which it binds too weakly or not at all. In rev-vdW-DF2, 7 differences between them of over 0.2 eV (0.61 on average) were 25% off, and 100% had the right sign. So rev-vdW-DF2 missed our pass mark (0.2 eV and 25%, with differences under 50% off and 85% right in sign). Trends between faces are barely tested. No measured case had a halogen, a precursor or a large ligand, or was on Mo or a compound. In all 26 whole reactions that were checked against tabulated enthalpies (of metal halides, carbonyls and RuO₄), all four methods put the way from the gaseous precursor to the film too far uphill, by a mean 1.6 to 1.9 eV a molecule (47% to 57% of the mean size). Their spread doesn't show this error, and how it's shared among the steps is unknown."], "members": [{"member": "Mo(110)", "note": "In DFT 1 of its 4 starts didn't stay whole, and the lowest of those became MoO(acac)2* + O*, so this minimum may be a high and short-lived one, whose energy is no guide to how strongly the face binds it.", "rev-vdW-DF2": -6.0, "r²SCAN+rVV10": -6.67, "optB88-vdW": -5.95, "RPBE": -2.74}, {"member": "Mo(111)", "note": "In DFT 1 of its 4 starts didn't stay whole, and the lowest of those became MoO2(acac)* + acac*, so this minimum may be a high and short-lived one, whose energy is no guide to how strongly the face binds it.", "rev-vdW-DF2": -6.98, "r²SCAN+rVV10": -7.83, "optB88-vdW": -6.87, "RPBE": -3.45}, {"member": "Mo(321)", "note": "In DFT 1 of its 5 starts didn't stay whole, and the lowest of those became MoO(acac)2* + O*, so this minimum may be a high and short-lived one, whose energy is no guide to how strongly the face binds it.", "rev-vdW-DF2": -7.17, "r²SCAN+rVV10": -8.0, "optB88-vdW": -6.97, "RPBE": -3.54}], "agreement": {"margin": 0.05, "all methods but RPBE": {"on_each_member's_sign": {"agree": 3, "disagree": 0}, "on_each_pair's_order": {"agree": 3, "disagree": 0}}, "all methods": {"on_each_member's_sign": {"agree": 3, "disagree": 0}, "on_each_pair's_order": {"agree": 3, "disagree": 0}}, "r²SCAN+rVV10 against rev-vdW-DF2": {"on_each_member's_sign": {"agree": 3, "disagree": 0}, "on_each_pair's_order": {"agree": 3, "disagree": 0}, "mean_difference": -0.783, "mean_absolute_difference_as_percent_of_the_mean_size": 11.7, "mean_absolute_difference_in_changes_between_members_as_percent_of_their_mean_size": 15.4}, "optB88-vdW against rev-vdW-DF2": {"on_each_member's_sign": {"agree": 3, "disagree": 0}, "on_each_pair's_order": {"agree": 3, "disagree": 0}, "mean_difference": 0.12, "mean_absolute_difference_as_percent_of_the_mean_size": 1.8, "mean_absolute_difference_in_changes_between_members_as_percent_of_their_mean_size": 12.8}, "RPBE against rev-vdW-DF2": {"on_each_member's_sign": {"agree": 3, "disagree": 0}, "on_each_pair's_order": {"agree": 3, "disagree": 0}, "mean_difference": 3.47, "mean_absolute_difference_as_percent_of_the_mean_size": 51.7, "mean_absolute_difference_in_changes_between_members_as_percent_of_their_mean_size": 31.6}}}]}